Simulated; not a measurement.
{"formula": "Mo4Al17", "space_group": "C2/c", "property": "Bader charges", "method": {"name": "r²SCAN, with Bader's analysis of the density", "program": "our DFT code", "known_error": "In our tests on over 100 crystals, our DFT code's and VASP's mean charges of an element differed by 0.01 e in the median, and by about 0.3 e at most, in perchlorates, where our DFT code's match a calculation with all the electrons."}, "notes": ["Sites are numbered by element in the order of the structure's list, and are given only where an element's atoms differ by 0.05 e or more.", "A Bader charge is not an oxidation state: in a salt it's usually smaller, and in an alloy it also counts how the atoms share the space.", "Our own script averages the atoms' charges, and gives any maximum of the density on a bond between two like atoms of a non-metal or metalloid to those atoms.", "Electrons between the atoms, as in an electride, count as an atom's unless the density has a maximum there."], "values": {"mean_charges_e": {"Mo": -2.3, "Al": 0.54}, "charges_of_unlike_sites_e": {"Mo1": -2.54, "Mo2": -2.06, "Al1": 0.23, "Al2": 0.25, "Al3": 0.15, "Al4": 0.28, "Al5": 0.77, "Al6": 0.79, "Al7": 0.7, "Al8": 0.83, "Al9": 0.72}, "mean_basin_volumes_Å3": {"Mo": 26.5, "Al": 12.5}}, "structure": {"cell": {"a": 9.145, "b": 4.898, "c": 28.684, "beta": 96.62}, "sites": [["Mo", "8f", 0.1131, 0.1416, 0.4595], ["Mo", "8f", 0.2047, 0.3425, 0.8204], ["Al", "4e", 0, 0.8155, 0.25], ["Al", "8f", 0.0313, 0.3288, 0.2009], ["Al", "8f", 0.0598, 0.1701, 0.6555], ["Al", "8f", 0.0961, 0.3179, 0.1058], ["Al", "8f", 0.1238, 0.1637, 0.5542], ["Al", "8f", 0.1268, 0.3607, 0.0071], ["Al", "8f", 0.1345, 0.345, 0.9141], ["Al", "8f", 0.1835, 0.1633, 0.3697], ["Al", "8f", 0.227, 0.1588, 0.273]], "relaxed_in": "r²SCAN", "starting_structure": "a calculated one from the Materials Project"}, "ground_state": {"method": "r²SCAN", "program": "our DFT code", "energy_above_hull_meV_per_atom": 9, "magnetic_order": "none"}, "run_times": {"this_property": ["Our DFT code, r²SCAN single point with Bader charges (42 atoms, 160 k-points): 3.9 min on 16 vCPUs (AMD EPYC)."]}}